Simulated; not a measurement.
{"material": "amorphous Al₂O₃", "defect": "interstitial K", "method": "These results are calculated by density functional theory, in the hybrid HSE06 unless a key names another functional. The film is modelled by 6 periodic cells, with no surface, which were chosen from 8 for a low energy and a wide gap. First the learned potential PET-MAD-S 1.6 quenched them from the melt at about 60 K/ps, with springs to keep hot anions from pairing. r²SCAN then aged each by keeping whichever of over 100 local disturbances lowered it, and r²SCAN+rVV10 relaxed it to zero stress. Plain r²SCAN then relaxed its atoms once more. Each site is a random hollow of a cell. The film only relaxes about the defect, and isn't melted or annealed with it, so an impurity that was there during growth may be bonded otherwise. The search can move the defect by a bond or more, and to another place at each charge. Our plane-wave PAW DFT code relaxed each charge at fixed volume and spin, first in r²SCAN (500 eV) from distorted starts and from the neighbouring charges' structures, and then in HSE06 (450 eV) from the best of those, at the k-point (¼, ¼, ¼), with Γ too for the band edges. Spin–orbit coupling and zero-point motion are left out. Charged cells have Kumagai and Oba's correction, and vertical levels that of Gake et al., both in our own code, with the film's dielectric constants from perturbation theory in r²SCAN, at Γ in one to three of its cells.", "known_error": "In our tests, mostly on vacancies, H and main-group guests in oxides and nitrides, a site's thermodynamic level in HSE06 moved by 0.05 eV in VASP at the same structures (root mean square), by 0.2 in a cell four times as large, and by 0.2 with 60% more starts, which moved a mean of six sites by 0.1. Most hardly moved, and a few by 1 eV or more. Those starts moved HSE06's vertical levels by 0.4 eV, and formation energies in both HSE06 and r²SCAN by 0.2, apart from two sites in Si₃N₄. Where we compared them, HSE06's gaps of such cells lay from about 1.5 eV under measured ones (SiO₂ and AlN) to about 1 over (Nb₂O₅), so whether a level near an edge is in a real film's gap isn't settled.", "check_against_measurements": "In HSE06, eleven vertical levels in amorphous oxides were 0.9 eV from measured absorption, photoemission and detrapping energies (root mean square), which misses our bar of 0.6, though an absorption also has the attraction that these leave out. The error in a change was 1.2 eV, against 2.1 for predicting none. HSE06's thermodynamic levels in two silicate glasses failed against redox potentials in melts: under 80% of pairs were in order, and changes were worse than predicting none. A melt compensates each charge and these cells don't, and the errors follow the defect's charge, by about 1 eV for each unit.", "definitions": "A level is the Fermi level at which two relaxed charges are equal in energy, whatever barrier lies between them. A vertical level keeps the atoms of its first charge, and has no attraction between electron and hole. Each method's edges are its own highest filled and lowest empty levels of the same cell with nothing added. They can be tail states, and they and the film's own traps can lie on the miscoordinated atoms that a fast quench leaves. U is the level at which a charge gains an electron less that at which it loses one. It is given only at sites where every carrier is on or beside the defect, and the spin on the K changes in both steps with no bond between anions made or broken, so its mean needn't be the difference of the mean levels. A carrier counts as spread if under about half of it lies in a sphere of 15 atoms' volume. So small a cell can't hold a shallow, hydrogen-like state. A state with no unpaired electron is spin-restricted. Each method has its own state of each charge, which is the lowest that it found, except that one with a spread carrier has to be 0.7 eV lower to count, and one with a carrier trapped elsewhere 0.5 eV. Charges that weren't tried can be lower, as the film itself can trap further carriers. A bond is any contact within 0.45 Å of the covalent radii's sum that no third atom bridges at over 80°. Formation energies have the Fermi level at the method's own valence edge, and exchange atoms with bcc K. They leave out what the glass itself gained, where undoing the defect shows a gain. If the K held all the change, its formal valence would be the charge. An atom's spin or share is that in its Voronoi cell.", "charges_tried": ["+1", "0"], "site": "5 of 6", "place_angstrom": [3.46, 0.89, 0.2], "the_host_cells_atoms_by_number_of_bonds_in_r2scan": {"Al": {"4": 24, "5": 18, "6": 2}, "O": {"2": 4, "3": 58, "4": 4}}, "structure_before_relaxing_made_from_the_r2scan_host": {"lattice_angstrom": [[10.76, 0.053, -0.124], [0.053, 10.451, 0.085], [-0.123, 0.085, 10.452]], "positions_angstrom": {"Al1": [5.57, 2.21, 2.63], "Al2": [6.56, 7.58, 10.44], "Al3": [8.26, 2.24, 7.97], "Al4": [1.29, 0.27, 4.81], "Al5": [3.82, 8.8, 1.04], "Al6": [1.55, 2.89, 6.32], "Al7": [9.18, 9.46, 0.87], "Al8": [4.74, 8.93, 8.48], "Al9": [1.46, 7.59, 5.53], "Al10": [5.71, 5.03, 8.74], "Al11": [4.79, 2.95, 6.31], "Al12": [0.52, 2.79, 3.82], "Al13": [7.01, 4.79, 1.19], "Al14": [9.42, 7.19, 7.05], "Al15": [5.37, 8.27, 4.06], "Al16": [2.75, 3.85, 2.06], "Al17": [10.48, 10.25, 8.64], "Al18": [10.44, 5.08, 5.86], "Al19": [2.83, 6.94, 2.74], "Al20": [4.54, 10.47, 5.92], "Al21": [7.46, 10.22, 8.78], "Al22": [10.41, 4.63, 1.31], "Al23": [8.62, 9.51, 6.16], "Al24": [3.4, 6.16, 10.21], "Al25": [3.14, 4.82, 4.74], "Al26": [3.12, 3.59, 9.37], "Al27": [5.78, 2.25, 10.0], "Al28": [2.93, 1.21, 8.31], "Al29": [8.92, 5.18, 9.27], "Al30": [6.13, 7.31, 6.44], "Al31": [8.54, 0.95, 3.16], "Al32": [6.01, 5.14, 3.85], "Al33": [3.06, 6.56, 7.48], "Al34": [6.32, 10.14, 1.97], "Al35": [1.05, 0.19, 1.58], "Al36": [1.97, 8.87, 8.66], "Al37": [7.49, 4.44, 6.65], "Al38": [0.41, 7.01, 9.93], "Al39": [7.26, 1.35, 5.45], "Al40": [3.32, 0.72, 3.01], "Al41": [8.61, 3.69, 3.66], "Al42": [7.81, 7.52, 2.64], "Al43": [0.09, 2.44, 9.64], "Al44": [0.0, 8.19, 3.4], "O45": [5.49, 1.46, 5.67], "O46": [1.37, 1.04, 3.14], "O47": [6.76, 8.82, 3.2], "O48": [6.01, 1.39, 1.1], "O49": [0.59, 1.65, 5.54], "O50": [2.71, 6.13, 5.79], "O51": [1.42, 7.17, 3.69], "O52": [3.29, 5.27, 3.04], "O53": [8.05, 2.66, 6.27], "O54": [7.42, 4.56, 4.71], "O55": [8.45, 0.11, 4.7], "O56": [7.04, 1.45, 9.08], "O57": [8.14, 3.91, 8.41], "O58": [0.55, 8.76, 9.71], "O59": [2.18, 8.19, 7.05], "O60": [5.66, 6.67, 4.78], "O61": [8.12, 8.06, 0.96], "O62": [2.06, 6.72, 9.09], "O63": [5.58, 8.93, 0.88], "O64": [3.78, 5.03, 8.49], "O65": [10.69, 9.37, 1.88], "O66": [9.83, 6.63, 8.74], "O67": [9.94, 9.14, 7.24], "O68": [5.09, 0.41, 3.1], "O69": [5.96, 3.98, 10.24], "O70": [1.73, 2.61, 9.02], "O71": [7.2, 2.04, 3.66], "O72": [0.63, 9.15, 4.82], "O73": [3.06, 0.19, 4.79], "O74": [4.6, 7.49, 7.51], "O75": [3.69, 2.42, 2.53], "O76": [8.96, 9.92, 9.63], "O77": [0.31, 1.04, 0.32], "O78": [3.44, 9.02, 9.66], "O79": [9.87, 1.58, 8.32], "O80": [6.56, 5.89, 7.41], "O81": [1.49, 0.12, 8.21], "O82": [6.68, 6.2, 2.35], "O83": [2.82, 10.17, 1.64], "O84": [3.09, 4.43, 0.42], "O85": [3.17, 2.38, 6.88], "O86": [5.46, 9.03, 5.64], "O87": [3.96, 8.22, 3.06], "O88": [7.87, 7.94, 6.38], "O89": [8.11, 0.08, 1.75], "O90": [8.69, 4.37, 1.95], "O91": [10.12, 4.03, 10.1], "O92": [0.2, 6.18, 1.0], "O93": [7.58, 5.92, 10.23], "O94": [5.14, 6.53, 10.01], "O95": [4.21, 10.43, 7.67], "O96": [2.98, 7.2, 1.03], "O97": [8.94, 5.47, 6.64], "O98": [10.19, 4.22, 4.36], "O99": [4.72, 4.14, 5.0], "O100": [0.75, 4.2, 7.04], "O101": [7.59, 0.22, 7.0], "O102": [0.03, 6.78, 6.06], "O103": [9.26, 7.51, 3.5], "O104": [5.93, 3.94, 2.46], "O105": [5.82, 3.59, 7.51], "O106": [4.11, 2.1, 9.4], "O107": [0.99, 3.67, 2.22], "O108": [6.44, 8.82, 8.99], "O109": [2.01, 3.51, 4.68], "O110": [9.7, 2.19, 3.15], "K111": [3.46, 0.89, 0.2]}}, "gap_in_hse06_ev": 5.31, "gap_in_r2scan_ev": 4.22, "levels": [{"charges": "+1/0", "above_valence_edge_in_hse06_ev": 5.2, "below_conduction_edge_in_hse06_ev": 0.11, "above_valence_edge_in_r2scan_ev": 4.31, "notes_on_hse06": ["Here a carrier lies mainly on the film's atoms beyond the defect's first neighbours at charge 0, in a trap that the film has anyway or that the defect made."]}], "states_in_hse06": [{"charge": "+1", "unpaired_electrons": 0, "lowest_of_the_charges_tried_at_fermi_levels": "below 5.20 eV", "formation_energy_in_r2scan_ev": -0.68, "correction_included_in_hse06_ev": 0.46, "bonds_of_the_added_K": "O at 2.32, O at 2.33, O at 2.54, O at 2.61, O at 2.66, O at 2.74, O at 2.88 Å", "unpaired_electrons_tried_in_either_method": [0], "starts": {"HSE06": 1, "r²SCAN": 8}, "largest_force_ev_per_angstrom": 0.028, "relaxed_positions_of_atoms_that_moved_over_0.15_angstrom": {"Al5": [3.8, 8.67, 1.18], "Al26": [3.14, 3.66, 9.19], "Al28": [2.95, 1.24, 8.09], "Al35": [0.93, 0.12, 1.76], "Al40": [3.26, 0.67, 3.18], "O48": [5.83, 1.39, 1.01], "O65": [10.54, 9.38, 1.96], "O77": [0.53, 1.09, 0.43], "O83": [2.67, 9.92, 1.94], "O87": [3.99, 8.08, 3.06], "O106": [4.24, 2.25, 9.09], "K111": [3.18, 1.15, 0.36]}}, {"charge": "0", "unpaired_electrons": 1, "carriers": "some trapped elsewhere in the film", "lowest_of_the_charges_tried_at_fermi_levels": "above 5.20 eV", "formation_energy_in_r2scan_ev": 3.63, "bonds_of_the_added_K": "O at 2.30, O at 2.35, O at 2.57, O at 2.66, O at 2.73, O at 2.77, O at 2.81, O at 3.02 Å", "atoms_with_most_spin": [{"atom": "Al28", "spin": 0.3, "from_the_added_atom_angstrom": 2.8, "bonds": "O at 1.78, O at 1.87, O at 1.95, O at 1.98 Å"}, {"atom": "Al6", "spin": 0.17, "from_the_added_atom_angstrom": 5.0, "bonds": "O at 1.70, O at 1.79, O at 1.80, O at 1.87 Å"}, {"atom": "O49", "spin": 0.1, "from_the_added_atom_angstrom": 5.9, "bonds": "Al at 1.73, Al at 1.79, Al at 1.93 Å"}], "other_minima": [{"uncorrected_energy_over_this_in_hse06_ev": 0.33, "unpaired_electrons": 1, "carriers": "some spread over the cell"}, {"uncorrected_energy_over_this_in_hse06_ev": 0.34, "unpaired_electrons": 1}], "unpaired_electrons_tried_in_either_method": [1], "starts": {"HSE06": 3, "r²SCAN": 13}, "largest_force_ev_per_angstrom": 0.027, "relaxed_positions_of_atoms_that_moved_over_0.15_angstrom": {"Al4": [1.25, 0.34, 4.98], "Al5": [3.82, 8.62, 1.17], "Al26": [3.18, 3.59, 8.95], "Al28": [2.66, 1.2, 7.86], "Al35": [0.95, 0.1, 1.75], "Al41": [8.7, 3.83, 3.62], "O49": [0.37, 1.76, 5.43], "O64": [3.86, 5.17, 8.43], "O65": [10.55, 9.36, 1.98], "O71": [7.03, 1.9, 3.66], "O77": [0.48, 1.04, 0.42], "O80": [6.7, 6.02, 7.51], "O81": [1.45, 0.0, 8.37], "O83": [2.68, 9.88, 1.9], "O84": [3.1, 4.3, 0.24], "O85": [3.23, 2.88, 6.98], "O87": [4.0, 8.02, 3.05], "O97": [8.95, 5.52, 6.48], "O98": [10.28, 4.33, 4.26], "O105": [5.94, 3.78, 7.41], "O106": [4.35, 2.29, 9.11], "K111": [3.24, 1.0, 0.18]}}]}